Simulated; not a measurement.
{"material": "amorphous Nb₀.₉Dy₀.₁O₁.₇₅N₀.₄₄ on 4H-SiC", "family": "amorphous insulators on GaN and silicon carbide", "design": {"channel": "4H-SiC", "host": "Nb", "guest": "Dy", "share": 0.1, "nitrogen": 0.2}, "what": "one periodic stack of amorphous Nb₀.₉Dy₀.₁O₁.₇₅N₀.₄₄ and 4H-SiC(0001), with two interfaces", "formula": "Dy3Nb27C120H24N16O60Si120", "method": "Quenched from the melt with the learned potential PET-MAD, and partly relaxed in r²SCAN (our DFT code) with the channel's inner planes held. The barriers use this stack's line-up, HSE06 edges for the channel, and dielectric-dependent PBE0 edges for the vibrating glass. The channel is two mirrored halves, whose backs are capped with hydrogen and face each other across a gap.", "check_against_measurements": {"summary": "Barriers for holes were compared with 18 photoemission values from three groups, mostly of simple oxides on GaN. A change of insulator within one group's values was 0.63 eV off, against 1.03 eV for predicting no change, but among the metal oxides alone it was hardly better than predicting no change. Barriers for electrons failed the same check (1.6 eV off, no better than no change), and oxynitrides, the interface's own dipole and the other properties are unchecked.", "properties": {"barrier for holes": {"bar": "missed, with an error in a change of 0.63 eV, where 0.5 was allowed and predicting no change gives 1.03", "least_change_taken_as_resolved": "0.65 eV"}}, "failed": {"barrier for electrons": "an error in a change of 1.63 eV, against a bar of 0.50 and 1.60 for predicting no change"}}, "known_limit": "Against 12 measured cases on GaN and SiC, ten of this method's conduction edges were within about 0.8 eV, as often high as low. MgO's was about 3 eV too low, and that of an oxide of Al and Ti 1.5 eV too high. So a change in the barrier for electrons between insulators was no better than predicting none. Where our DFT code holds a lanthanide's 4f shell in the core, it uses pslibrary's PAW files with an added f projector. That projector was set by agreement with VASP, so a repeat in VASP isn't wholly independent.", "caveats": ["The learned potential treated Dy as Y. DFT has Dy with its 4f shell in the core, so the edges leave out any 4f levels.", "By our own rule, a cell is partly crystallised if its cations' strongest Bragg peak is over half a perfect crystal's. Glassy ones have 0.15 to 0.4 of it, and some lie between.", "The hybrid's gaps of these glasses can miss those of real films by about 2 eV either way. Silica's is 9.9 eV against a measured 8.9 (Afanas'ev and Stesmans, 2000), and MgO's barriers on GaN are 2.3 eV for holes and 0.1 for electrons, against a measured 1.2 and 2.8 (Supardan and colleagues, 2019)."], "quench_ps": 13.8, "partly_crystallised": false, "strongest_bragg_peak_of_the_cations": 0.255, "barriers_ev": {"electrons": -0.631, "holes": 1.271}, "r2scan_gap_at_one_k_point_ev": 1.854, "largest_force_left_ev_angstrom": 0.121, "structure_from_learned_potential": {"lattice_angstrom": [[9.228, 5.328, 0.0], [-9.228, 5.328, 0.0], [0.0, 0.0, 46.861]], "sites_fractional": [["Si", 0.0033, 0.5067, 0.5869], ["Si", 0.1676, 0.8385, 0.5864], ["Si", 0.9972, 0.0016, 0.5851], ["Si", 0.1695, 0.3392, 0.585], ["Si", 0.3369, 0.6757, 0.585], ["Si", 0.3369, 0.1784, 0.583], ["Si", 0.5003, 0.5072, 0.5844], ["Si", 0.6669, 0.8404, 0.5845], ["Si", 0.5018, 0.0088, 0.5852], ["Si", 0.6694, 0.3431, 0.5846], ["Si", 0.8332, 0.6687, 0.5857], ["Si", 0.8359, 0.1735, 0.5852], ["C", 0.1687, 0.6728, 0.5723], ["C", 0.3337, 0.0065, 0.5719], ["C", 0.1652, 0.1698, 0.5716], ["C", 0.3342, 0.5062, 0.5713], ["C", 0.5017, 0.8418, 0.5712], ["C", 0.5033, 0.3425, 0.5706], ["C", 0.6685, 0.6725, 0.5718], ["C", 0.8341, 0.0058, 0.5716], ["C", 0.6689, 0.1738, 0.5716], ["C", 0.8369, 0.5057, 0.5716], ["C", 0.9999, 0.8359, 0.5724], ["C", 0.0026, 0.3391, 0.5724], ["Si", 0.1668, 0.6677, 0.5317], ["Si", 0.3333, 0.0005, 0.5313], ["Si", 0.1658, 0.1668, 0.5311], ["Si", 0.3333, 0.5011, 0.5311], ["Si", 0.5001, 0.835, 0.5311], ["Si", 0.5009, 0.335, 0.5307], ["Si", 0.667, 0.6674, 0.5313], ["Si", 0.8333, 0.001, 0.5312], ["Si", 0.667, 0.1677, 0.5313], ["Si", 0.8342, 0.501, 0.5314], ["Si", 0.9999, 0.8333, 0.5316], ["Si", 0.0004, 0.3345, 0.5317], ["C", 0.1667, 0.5, 0.5177], ["C", 0.3333, 0.8333, 0.5177], ["C", 0.1667, 1.0, 0.5177], ["C", 0.3333, 0.3333, 0.5177], ["C", 0.5, 0.6667, 0.5177], ["C", 0.5, 0.1667, 0.5177], ["C", 0.6667, 0.5, 0.5177], ["C", 0.8333, 0.8333, 0.5177], ["C", 0.6667, 1.0, 0.5177], ["C", 0.8333, 0.3333, 0.5177], ["C", 0.0, 0.6667, 0.5177], ["C", 0.0, 0.1667, 0.5177], ["Si", 0.1667, 0.5, 0.4773], ["Si", 0.3333, 0.8333, 0.4773], ["Si", 0.1667, 1.0, 0.4773], ["Si", 0.3333, 0.3333, 0.4773], ["Si", 0.5, 0.6667, 0.4773], ["Si", 0.5, 0.1667, 0.4773], ["Si", 0.6667, 0.5, 0.4773], ["Si", 0.8333, 0.8333, 0.4773], ["Si", 0.6667, 1.0, 0.4773], ["Si", 0.8333, 0.3333, 0.4773], ["Si", 0.0, 0.6667, 0.4773], ["Si", 0.0, 0.1667, 0.4773], ["C", 0.1667, 0.6667, 0.4639], ["C", 0.3333, 0.0, 0.4639], ["C", 0.1667, 0.1667, 0.4639], ["C", 0.3333, 0.5, 0.4639], ["C", 0.5, 0.8333, 0.4639], ["C", 0.5, 0.3333, 0.4639], ["C", 0.6667, 0.6667, 0.4639], ["C", 0.8333, 0.0, 0.4639], ["C", 0.6667, 0.1667, 0.4639], ["C", 0.8333, 0.5, 0.4639], ["C", 0.0, 0.8333, 0.4639], ["C", 0.0, 0.3333, 0.4639], ["Si", 0.1667, 0.6667, 0.4236], ["Si", 0.3333, 0.0, 0.4236], ["Si", 0.1667, 0.1667, 0.4236], ["Si", 0.3333, 0.5, 0.4236], ["Si", 0.5, 0.8333, 0.4236], ["Si", 0.5, 0.3333, 0.4236], ["Si", 0.6667, 0.6667, 0.4236], ["Si", 0.8333, 0.0, 0.4236], ["Si", 0.6667, 0.1667, 0.4236], ["Si", 0.8333, 0.5, 0.4236], ["Si", 0.0, 0.8333, 0.4236], ["Si", 0.0, 0.3333, 0.4236], ["C", 1.0, 0.5, 0.4103], ["C", 0.1667, 0.8333, 0.4103], ["C", 0.0, 0.0, 0.4103], ["C", 0.1667, 0.3333, 0.4103], ["C", 0.3333, 0.6667, 0.4103], ["C", 0.3333, 0.1667, 0.4103], ["C", 0.5, 0.5, 0.4103], ["C", 0.6667, 0.8333, 0.4103], ["C", 0.5, 1.0, 0.4103], ["C", 0.6667, 0.3333, 0.4103], ["C", 0.8333, 0.6667, 0.4103], ["C", 0.8333, 0.1667, 0.4103], ["Si", 1.0, 0.5, 0.3699], ["Si", 0.1667, 0.8333, 0.3699], ["Si", 0.0, 0.0, 0.3699], ["Si", 0.1667, 0.3333, 0.3699], ["Si", 0.3333, 0.6667, 0.3699], ["Si", 0.3333, 0.1667, 0.3699], ["Si", 0.5, 0.5, 0.3699], ["Si", 0.6667, 0.8333, 0.3699], ["Si", 0.5, 1.0, 0.3699], ["Si", 0.6667, 0.3333, 0.3699], ["Si", 0.8333, 0.6667, 0.3699], ["Si", 0.8333, 0.1667, 0.3699], ["C", 0.1667, 0.6667, 0.3564], ["C", 0.3333, 0.0, 0.3564], ["C", 0.1667, 0.1667, 0.3564], ["C", 0.3333, 0.5, 0.3564], ["C", 0.5, 0.8333, 0.3564], ["C", 0.5, 0.3333, 0.3564], ["C", 0.6667, 0.6667, 0.3564], ["C", 0.8333, 0.0, 0.3564], ["C", 0.6667, 0.1667, 0.3564], ["C", 0.8333, 0.5, 0.3564], ["C", 0.0, 0.8333, 0.3564], ["C", 0.0, 0.3333, 0.3564], ["H", 0.1667, 0.6667, 0.3336], ["H", 0.3333, 0.0, 0.3336], ["H", 0.1667, 0.1667, 0.3336], ["H", 0.3333, 0.5, 0.3336], ["H", 0.5, 0.8333, 0.3336], ["H", 0.5, 0.3333, 0.3336], ["H", 0.6667, 0.6667, 0.3336], ["H", 0.8333, 0.0, 0.3336], ["H", 0.6667, 0.1667, 0.3336], ["H", 0.8333, 0.5, 0.3336], ["H", 0.0, 0.8333, 0.3336], ["H", 0.0, 0.3333, 0.3336], ["Si", 0.0027, 0.4982, 0.0004], ["Si", 0.1625, 0.8303, 0.9988], ["Si", 0.9986, 0.9998, 0.001], ["Si", 0.1663, 0.3326, 0.0003], ["Si", 0.333, 0.6645, 0.9996], ["Si", 0.3316, 0.1671, 0.0004], ["Si", 0.5013, 0.5011, 0.9996], ["Si", 0.6653, 0.8339, 0.9997], ["Si", 0.4979, 0.0004, 0.0005], ["Si", 0.6622, 0.329, 0.9988], ["Si", 0.8328, 0.6695, 0.9999], ["Si", 0.8303, 0.1657, 0.0011], ["C", 0.1675, 0.6672, 0.0131], ["C", 0.33, 0.9984, 0.0127], ["C", 0.1657, 0.1665, 0.0135], ["C", 0.333, 0.499, 0.0135], ["C", 0.4981, 0.8331, 0.0129], ["C", 0.4992, 0.3331, 0.0133], ["C", 0.6658, 0.6677, 0.0136], ["C", 0.8316, 0.9995, 0.0139], ["C", 0.664, 0.1661, 0.0139], ["C", 0.8323, 0.4985, 0.0117], ["C", 0.0001, 0.8334, 0.0136], ["C", 0.999, 0.3307, 0.0138], ["Si", 0.167, 0.6671, 0.0535], ["Si", 0.3325, 0.9995, 0.0535], ["Si", 0.1666, 0.1669, 0.0538], ["Si", 0.3334, 0.4999, 0.0536], ["Si", 0.4997, 0.8331, 0.0535], ["Si", 0.5001, 0.3336, 0.0535], ["Si", 0.6665, 0.667, 0.0536], ["Si", 0.8328, 0.9996, 0.0539], ["Si", 0.6661, 0.1668, 0.0539], ["Si", 0.8328, 0.4996, 0.053], ["Si", 0.0002, 0.8332, 0.0537], ["Si", 1.0, 0.3328, 0.0539], ["C", 0.1667, 0.5, 0.067], ["C", 0.3333, 0.8333, 0.067], ["C", 0.1667, 1.0, 0.067], ["C", 0.3333, 0.3333, 0.067], ["C", 0.5, 0.6667, 0.067], ["C", 0.5, 0.1667, 0.067], ["C", 0.6667, 0.5, 0.067], ["C", 0.8333, 0.8333, 0.067], ["C", 0.6667, 1.0, 0.067], ["C", 0.8333, 0.3333, 0.067], ["C", 0.0, 0.6667, 0.067], ["C", 0.0, 0.1667, 0.067], ["Si", 0.1667, 0.5, 0.1075], ["Si", 0.3333, 0.8333, 0.1075], ["Si", 0.1667, 1.0, 0.1075], ["Si", 0.3333, 0.3333, 0.1075], ["Si", 0.5, 0.6667, 0.1075], ["Si", 0.5, 0.1667, 0.1075], ["Si", 0.6667, 0.5, 0.1075], ["Si", 0.8333, 0.8333, 0.1075], ["Si", 0.6667, 1.0, 0.1075], ["Si", 0.8333, 0.3333, 0.1075], ["Si", 0.0, 0.6667, 0.1075], ["Si", 0.0, 0.1667, 0.1075], ["C", 0.1667, 0.6667, 0.1209], ["C", 0.3333, 0.0, 0.1209], ["C", 0.1667, 0.1667, 0.1209], ["C", 0.3333, 0.5, 0.1209], ["C", 0.5, 0.8333, 0.1209], ["C", 0.5, 0.3333, 0.1209], ["C", 0.6667, 0.6667, 0.1209], ["C", 0.8333, 0.0, 0.1209], ["C", 0.6667, 0.1667, 0.1209], ["C", 0.8333, 0.5, 0.1209], ["C", 0.0, 0.8333, 0.1209], ["C", 0.0, 0.3333, 0.1209], ["Si", 0.1667, 0.6667, 0.1612], ["Si", 0.3333, 0.0, 0.1612], ["Si", 0.1667, 0.1667, 0.1612], ["Si", 0.3333, 0.5, 0.1612], ["Si", 0.5, 0.8333, 0.1612], ["Si", 0.5, 0.3333, 0.1612], ["Si", 0.6667, 0.6667, 0.1612], ["Si", 0.8333, 0.0, 0.1612], ["Si", 0.6667, 0.1667, 0.1612], ["Si", 0.8333, 0.5, 0.1612], ["Si", 0.0, 0.8333, 0.1612], ["Si", 0.0, 0.3333, 0.1612], ["C", 1.0, 0.5, 0.1745], ["C", 0.1667, 0.8333, 0.1745], ["C", 0.0, 0.0, 0.1745], ["C", 0.1667, 0.3333, 0.1745], ["C", 0.3333, 0.6667, 0.1745], ["C", 0.3333, 0.1667, 0.1745], ["C", 0.5, 0.5, 0.1745], ["C", 0.6667, 0.8333, 0.1745], ["C", 0.5, 1.0, 0.1745], ["C", 0.6667, 0.3333, 0.1745], ["C", 0.8333, 0.6667, 0.1745], ["C", 0.8333, 0.1667, 0.1745], ["Si", 1.0, 0.5, 0.2149], ["Si", 0.1667, 0.8333, 0.2149], ["Si", 0.0, 0.0, 0.2149], ["Si", 0.1667, 0.3333, 0.2149], ["Si", 0.3333, 0.6667, 0.2149], ["Si", 0.3333, 0.1667, 0.2149], ["Si", 0.5, 0.5, 0.2149], ["Si", 0.6667, 0.8333, 0.2149], ["Si", 0.5, 1.0, 0.2149], ["Si", 0.6667, 0.3333, 0.2149], ["Si", 0.8333, 0.6667, 0.2149], ["Si", 0.8333, 0.1667, 0.2149], ["C", 0.1667, 0.6667, 0.2284], ["C", 0.3333, 0.0, 0.2284], ["C", 0.1667, 0.1667, 0.2284], ["C", 0.3333, 0.5, 0.2284], ["C", 0.5, 0.8333, 0.2284], ["C", 0.5, 0.3333, 0.2284], ["C", 0.6667, 0.6667, 0.2284], ["C", 0.8333, 0.0, 0.2284], ["C", 0.6667, 0.1667, 0.2284], ["C", 0.8333, 0.5, 0.2284], ["C", 0.0, 0.8333, 0.2284], ["C", 0.0, 0.3333, 0.2284], ["H", 0.1667, 0.6667, 0.2512], ["H", 0.3333, 0.0, 0.2512], ["H", 0.1667, 0.1667, 0.2512], ["H", 0.3333, 0.5, 0.2512], ["H", 0.5, 0.8333, 0.2512], ["H", 0.5, 0.3333, 0.2512], ["H", 0.6667, 0.6667, 0.2512], ["H", 0.8333, 0.0, 0.2512], ["H", 0.6667, 0.1667, 0.2512], ["H", 0.8333, 0.5, 0.2512], ["H", 0.0, 0.8333, 0.2512], ["H", 0.0, 0.3333, 0.2512], ["Nb", 0.1115, 0.7784, 0.9226], ["O", 0.8239, 0.6546, 0.621], ["O", 0.661, 0.9686, 0.8607], ["N", 0.1749, 0.8511, 0.6237], ["O", 0.4718, 0.2987, 0.9194], ["Nb", 0.0016, 0.2529, 0.6975], ["O", 0.8237, 0.0071, 0.9184], ["O", 0.1504, 0.8201, 0.9637], ["O", 0.1886, 0.3339, 0.6852], ["Nb", 0.6782, 0.1971, 0.6396], ["O", 0.5205, 0.833, 0.9149], ["O", 0.0129, 0.846, 0.6777], ["O", 0.489, 0.3771, 0.6655], ["O", 0.2987, 0.9786, 0.9174], ["Nb", 0.0793, 0.6101, 0.7595], ["O", 0.9066, 0.6633, 0.8344], ["O", 0.654, 0.6783, 0.6629], ["O", 0.6022, 0.615, 0.7785], ["O", 0.8102, 0.5357, 0.6761], ["O", 0.8393, 0.276, 0.7968], ["N", 0.0038, 0.2437, 0.7399], ["O", 0.2605, 0.072, 0.7564], ["N", 0.671, 0.353, 0.6219], ["Nb", 0.7521, 0.3657, 0.707], ["O", 0.1325, 0.5594, 0.8578], ["O", 0.813, 0.1566, 0.9663], ["O", 0.1839, 0.9048, 0.8148], ["O", 0.0087, 0.5161, 0.6212], ["Nb", 0.1612, 0.1951, 0.7478], ["Nb", 0.5176, 0.939, 0.8815], ["Nb", 0.7496, 0.6677, 0.8081], ["Nb", 0.2935, 0.2992, 0.9344], ["O", 0.5012, 0.0113, 0.9651], ["Nb", 0.8161, 0.1795, 0.7604], ["O", 0.1603, 0.17, 0.9137], ["Nb", 0.6887, 0.0218, 0.938], ["O", 0.9477, 0.8377, 0.9074], ["O", 0.936, 0.5868, 0.9232], ["Dy", 0.0371, 0.6577, 0.6558], ["N", 0.0835, 0.7891, 0.7533], ["Dy", 0.6992, 0.4953, 0.9334], ["N", 0.5021, 0.0319, 0.6228], ["Dy", 0.2052, 0.9338, 0.7137], ["O", 0.1727, 0.3346, 0.9649], ["O", 0.3463, 0.0073, 0.6767], ["Nb", 0.9847, 0.512, 0.8841], ["O", 0.1864, 0.3403, 0.6198], ["Nb", 0.4612, 0.1245, 0.9346], ["N", 0.3216, 0.4861, 0.9189], ["Nb", 0.3613, 0.7397, 0.7109], ["Nb", 0.8783, 0.4473, 0.8151], ["O", 0.7272, 0.4766, 0.8013], ["N", 0.6557, 0.2314, 0.6785], ["O", 0.668, 0.68, 0.916], ["N", 0.0682, 0.59, 0.8016], ["Nb", 0.5293, 0.5287, 0.7423], ["Nb", 0.9986, 0.9961, 0.6603], ["O", 0.6452, 0.3135, 0.9639], ["Nb", 0.11, 0.9318, 0.7814], ["O", 0.3447, 0.3746, 0.7499], ["O", 0.1971, 0.1324, 0.6593], ["Nb", 0.8462, 0.8495, 0.9416], ["Nb", 0.4961, 0.6464, 0.9369], ["O", 0.9401, 0.3899, 0.6918], ["O", 0.3488, 0.1993, 0.618], ["O", 0.0284, 0.4915, 0.9665], ["O", 0.6982, 0.2115, 0.7345], ["O", 0.33, 0.169, 0.9652], ["N", 0.602, 0.111, 0.9113], ["O", 0.8287, 0.1776, 0.6204], ["O", 0.1108, 0.0849, 0.7152], ["N", 0.3501, 0.856, 0.8557], ["O", 0.0693, 0.0965, 0.7814], ["N", 0.8947, 0.0767, 0.6777], ["O", 0.9776, 0.9892, 0.62], ["O", 0.9882, 0.9958, 0.9661], ["O", 0.7627, 0.527, 0.8843], ["N", 0.0581, 0.7398, 0.8765], ["O", 0.6373, 0.4553, 0.7246], ["O", 0.4974, 0.51, 0.6197], ["Nb", 0.6728, 0.5232, 0.6494], ["O", 0.363, 0.5445, 0.6633], ["N", 0.8313, 0.6944, 0.9639], ["Nb", 0.1699, 0.7491, 0.8411], ["O", 0.0036, 0.3802, 0.9094], ["O", 0.4947, 0.8282, 0.6769], ["N", 0.5091, 0.5149, 0.963], ["O", 0.7125, 0.7202, 0.8446], ["Nb", 0.324, 0.0259, 0.6395], ["Nb", 0.154, 0.4995, 0.9356], ["O", 0.396, 0.8982, 0.7288], ["O", 0.6566, 0.841, 0.6192], ["N", 0.6633, 0.8426, 0.9626], ["Nb", 0.3124, 0.3554, 0.6508], ["O", 0.1927, 0.7145, 0.6923], ["O", 0.3578, 0.692, 0.6195], ["O", 0.2375, 0.6064, 0.7422], ["N", 0.1991, 0.6694, 0.9146], ["O", 0.733, 0.9979, 0.7672], ["Nb", 0.509, 0.7238, 0.6472], ["O", 0.8962, 0.8234, 0.791], ["Nb", 0.8507, 0.7111, 0.8723], ["O", 0.3356, 0.6525, 0.9646], ["O", 0.4988, 0.6561, 0.7221], ["O", 0.9068, 0.4755, 0.7444], ["O", 0.8553, 0.3888, 0.8537]]}, "structure_after_r2scan": {"lattice_angstrom": [[9.228, 5.328, 0.0], [-9.228, 5.328, 0.0], [0.0, 0.0, 46.861]], "sites_fractional": [["Si", 0.0019, 0.5012, 0.5861], ["Si", 0.166, 0.8341, 0.5859], ["Si", 0.9962, 0.9971, 0.5848], ["Si", 0.1686, 0.3345, 0.5847], ["Si", 0.3358, 0.6701, 0.5849], ["Si", 0.3354, 0.1735, 0.583], ["Si", 0.499, 0.5021, 0.5843], ["Si", 0.6656, 0.8352, 0.5846], ["Si", 0.5001, 0.0035, 0.5846], ["Si", 0.6683, 0.3385, 0.5841], ["Si", 0.8321, 0.6637, 0.5857], ["Si", 0.8356, 0.1687, 0.5847], ["C", 0.1682, 0.6688, 0.5722], ["C", 0.3326, 0.0026, 0.5716], ["C", 0.1643, 0.1657, 0.5715], ["C", 0.3333, 0.502, 0.5713], ["C", 0.5005, 0.837, 0.5712], ["C", 0.5017, 0.3378, 0.5705], ["C", 0.6676, 0.6683, 0.5719], ["C", 0.8328, 0.0011, 0.5715], ["C", 0.6681, 0.1695, 0.5714], ["C", 0.8358, 0.5017, 0.5712], ["C", 0.9985, 0.8316, 0.5723], ["C", 0.002, 0.3347, 0.572], ["Si", 0.1668, 0.667, 0.5316], ["Si", 0.3329, 0.9999, 0.5312], ["Si", 0.1657, 0.1661, 0.5311], ["Si", 0.3331, 0.5004, 0.5311], ["Si", 0.5, 0.8341, 0.5311], ["Si", 0.5006, 0.3344, 0.5307], ["Si", 0.6669, 0.6667, 0.5314], ["Si", 0.833, 0.0001, 0.5312], ["Si", 0.6669, 0.1671, 0.5311], ["Si", 0.8339, 0.5004, 0.5312], ["Si", 0.9995, 0.8323, 0.5315], ["Si", 0.0004, 0.3336, 0.5314], ["C", 0.1667, 0.5, 0.5177], ["C", 0.3333, 0.8333, 0.5177], ["C", 0.1667, 1.0, 0.5177], ["C", 0.3333, 0.3333, 0.5177], ["C", 0.5, 0.6667, 0.5177], ["C", 0.5, 0.1667, 0.5177], ["C", 0.6667, 0.5, 0.5177], ["C", 0.8333, 0.8333, 0.5177], ["C", 0.6667, 1.0, 0.5177], ["C", 0.8333, 0.3333, 0.5177], ["C", 0.0, 0.6667, 0.5177], ["C", 0.0, 0.1667, 0.5177], ["Si", 0.1667, 0.5, 0.4773], ["Si", 0.3333, 0.8333, 0.4773], ["Si", 0.1667, 1.0, 0.4773], ["Si", 0.3333, 0.3333, 0.4773], ["Si", 0.5, 0.6667, 0.4773], ["Si", 0.5, 0.1667, 0.4773], ["Si", 0.6667, 0.5, 0.4773], ["Si", 0.8333, 0.8333, 0.4773], ["Si", 0.6667, 1.0, 0.4773], ["Si", 0.8333, 0.3333, 0.4773], ["Si", 0.0, 0.6667, 0.4773], ["Si", 0.0, 0.1667, 0.4773], ["C", 0.1667, 0.6667, 0.4639], ["C", 0.3333, 0.0, 0.4639], ["C", 0.1667, 0.1667, 0.4639], ["C", 0.3333, 0.5, 0.4639], ["C", 0.5, 0.8333, 0.4639], ["C", 0.5, 0.3333, 0.4639], ["C", 0.6667, 0.6667, 0.4639], ["C", 0.8333, 0.0, 0.4639], ["C", 0.6667, 0.1667, 0.4639], ["C", 0.8333, 0.5, 0.4639], ["C", 0.0, 0.8333, 0.4639], ["C", 0.0, 0.3333, 0.4639], ["Si", 0.1667, 0.6667, 0.4236], ["Si", 0.3333, 0.0, 0.4236], ["Si", 0.1667, 0.1667, 0.4236], ["Si", 0.3333, 0.5, 0.4236], ["Si", 0.5, 0.8333, 0.4236], ["Si", 0.5, 0.3333, 0.4236], ["Si", 0.6667, 0.6667, 0.4236], ["Si", 0.8333, 0.0, 0.4236], ["Si", 0.6667, 0.1667, 0.4236], ["Si", 0.8333, 0.5, 0.4236], ["Si", 0.0, 0.8333, 0.4236], ["Si", 0.0, 0.3333, 0.4236], ["C", 1.0, 0.5, 0.4103], ["C", 0.1667, 0.8333, 0.4103], ["C", 0.0, 0.0, 0.4103], ["C", 0.1667, 0.3333, 0.4103], ["C", 0.3333, 0.6667, 0.4103], ["C", 0.3333, 0.1667, 0.4103], ["C", 0.5, 0.5, 0.4103], ["C", 0.6667, 0.8333, 0.4103], ["C", 0.5, 1.0, 0.4103], ["C", 0.6667, 0.3333, 0.4103], ["C", 0.8333, 0.6667, 0.4103], ["C", 0.8333, 0.1667, 0.4103], ["Si", 1.0, 0.5, 0.3699], ["Si", 0.1667, 0.8333, 0.3699], ["Si", 0.0, 0.0, 0.3699], ["Si", 0.1667, 0.3333, 0.3699], ["Si", 0.3333, 0.6667, 0.3699], ["Si", 0.3333, 0.1667, 0.3699], ["Si", 0.5, 0.5, 0.3699], ["Si", 0.6667, 0.8333, 0.3699], ["Si", 0.5, 1.0, 0.3699], ["Si", 0.6667, 0.3333, 0.3699], ["Si", 0.8333, 0.6667, 0.3699], ["Si", 0.8333, 0.1667, 0.3699], ["C", 0.1667, 0.6667, 0.3564], ["C", 0.3333, 0.0, 0.3564], ["C", 0.1667, 0.1667, 0.3564], ["C", 0.3333, 0.5, 0.3564], ["C", 0.5, 0.8333, 0.3564], ["C", 0.5, 0.3333, 0.3564], ["C", 0.6667, 0.6667, 0.3564], ["C", 0.8333, 0.0, 0.3564], ["C", 0.6667, 0.1667, 0.3564], ["C", 0.8333, 0.5, 0.3564], ["C", 0.0, 0.8333, 0.3564], ["C", 0.0, 0.3333, 0.3564], ["H", 0.1667, 0.6667, 0.3336], ["H", 0.3333, 0.0, 0.3336], ["H", 0.1667, 0.1667, 0.3336], ["H", 0.3333, 0.5, 0.3336], ["H", 0.5, 0.8333, 0.3336], ["H", 0.5, 0.3333, 0.3336], ["H", 0.6667, 0.6667, 0.3336], ["H", 0.8333, 0.0, 0.3336], ["H", 0.6667, 0.1667, 0.3336], ["H", 0.8333, 0.5, 0.3336], ["H", 0.0, 0.8333, 0.3336], ["H", 0.0, 0.3333, 0.3336], ["Si", 0.0027, 0.4961, 0.0005], ["Si", 0.1631, 0.8285, 0.999], ["Si", 0.9984, 0.9976, 0.0009], ["Si", 0.1663, 0.3305, 0.0004], ["Si", 0.3333, 0.6624, 0.9999], ["Si", 0.3319, 0.1647, 0.0005], ["Si", 0.5014, 0.4982, 0.9997], ["Si", 0.6657, 0.8315, 0.9999], ["Si", 0.4981, 0.9985, 0.0005], ["Si", 0.6623, 0.3266, 0.999], ["Si", 0.8332, 0.6674, 0.9997], ["Si", 0.8302, 0.1635, 0.0011], ["C", 0.1677, 0.6654, 0.0131], ["C", 0.3305, 0.9967, 0.0127], ["C", 0.1656, 0.1643, 0.0133], ["C", 0.3331, 0.4971, 0.0135], ["C", 0.4985, 0.8315, 0.0128], ["C", 0.4991, 0.3309, 0.0133], ["C", 0.6662, 0.6656, 0.0136], ["C", 0.832, 0.9978, 0.0138], ["C", 0.6644, 0.164, 0.0139], ["C", 0.8327, 0.4971, 0.0116], ["C", 0.0005, 0.8319, 0.0135], ["C", 0.9988, 0.3287, 0.0137], ["Si", 0.1671, 0.6668, 0.0535], ["Si", 0.3325, 0.9991, 0.0535], ["Si", 0.1665, 0.1664, 0.0538], ["Si", 0.3334, 0.4995, 0.0537], ["Si", 0.4997, 0.8329, 0.0535], ["Si", 0.4999, 0.3331, 0.0535], ["Si", 0.6665, 0.6666, 0.0536], ["Si", 0.8328, 0.9993, 0.0539], ["Si", 0.6661, 0.1664, 0.0539], ["Si", 0.8329, 0.4993, 0.053], ["Si", 0.0001, 0.8329, 0.0537], ["Si", 0.9998, 0.3323, 0.0539], ["C", 0.1667, 0.5, 0.067], ["C", 0.3333, 0.8333, 0.067], ["C", 0.1667, 1.0, 0.067], ["C", 0.3333, 0.3333, 0.067], ["C", 0.5, 0.6667, 0.067], ["C", 0.5, 0.1667, 0.067], ["C", 0.6667, 0.5, 0.067], ["C", 0.8333, 0.8333, 0.067], ["C", 0.6667, 1.0, 0.067], ["C", 0.8333, 0.3333, 0.067], ["C", 0.0, 0.6667, 0.067], ["C", 0.0, 0.1667, 0.067], ["Si", 0.1667, 0.5, 0.1075], ["Si", 0.3333, 0.8333, 0.1075], ["Si", 0.1667, 1.0, 0.1075], ["Si", 0.3333, 0.3333, 0.1075], ["Si", 0.5, 0.6667, 0.1075], ["Si", 0.5, 0.1667, 0.1075], ["Si", 0.6667, 0.5, 0.1075], ["Si", 0.8333, 0.8333, 0.1075], ["Si", 0.6667, 1.0, 0.1075], ["Si", 0.8333, 0.3333, 0.1075], ["Si", 0.0, 0.6667, 0.1075], ["Si", 0.0, 0.1667, 0.1075], ["C", 0.1667, 0.6667, 0.1209], ["C", 0.3333, 0.0, 0.1209], ["C", 0.1667, 0.1667, 0.1209], ["C", 0.3333, 0.5, 0.1209], ["C", 0.5, 0.8333, 0.1209], ["C", 0.5, 0.3333, 0.1209], ["C", 0.6667, 0.6667, 0.1209], ["C", 0.8333, 0.0, 0.1209], ["C", 0.6667, 0.1667, 0.1209], ["C", 0.8333, 0.5, 0.1209], ["C", 0.0, 0.8333, 0.1209], ["C", 0.0, 0.3333, 0.1209], ["Si", 0.1667, 0.6667, 0.1612], ["Si", 0.3333, 0.0, 0.1612], ["Si", 0.1667, 0.1667, 0.1612], ["Si", 0.3333, 0.5, 0.1612], ["Si", 0.5, 0.8333, 0.1612], ["Si", 0.5, 0.3333, 0.1612], ["Si", 0.6667, 0.6667, 0.1612], ["Si", 0.8333, 0.0, 0.1612], ["Si", 0.6667, 0.1667, 0.1612], ["Si", 0.8333, 0.5, 0.1612], ["Si", 0.0, 0.8333, 0.1612], ["Si", 0.0, 0.3333, 0.1612], ["C", 1.0, 0.5, 0.1745], ["C", 0.1667, 0.8333, 0.1745], ["C", 0.0, 0.0, 0.1745], ["C", 0.1667, 0.3333, 0.1745], ["C", 0.3333, 0.6667, 0.1745], ["C", 0.3333, 0.1667, 0.1745], ["C", 0.5, 0.5, 0.1745], ["C", 0.6667, 0.8333, 0.1745], ["C", 0.5, 1.0, 0.1745], ["C", 0.6667, 0.3333, 0.1745], ["C", 0.8333, 0.6667, 0.1745], ["C", 0.8333, 0.1667, 0.1745], ["Si", 1.0, 0.5, 0.2149], ["Si", 0.1667, 0.8333, 0.2149], ["Si", 0.0, 0.0, 0.2149], ["Si", 0.1667, 0.3333, 0.2149], ["Si", 0.3333, 0.6667, 0.2149], ["Si", 0.3333, 0.1667, 0.2149], ["Si", 0.5, 0.5, 0.2149], ["Si", 0.6667, 0.8333, 0.2149], ["Si", 0.5, 1.0, 0.2149], ["Si", 0.6667, 0.3333, 0.2149], ["Si", 0.8333, 0.6667, 0.2149], ["Si", 0.8333, 0.1667, 0.2149], ["C", 0.1667, 0.6667, 0.2284], ["C", 0.3333, 0.0, 0.2284], ["C", 0.1667, 0.1667, 0.2284], ["C", 0.3333, 0.5, 0.2284], ["C", 0.5, 0.8333, 0.2284], ["C", 0.5, 0.3333, 0.2284], ["C", 0.6667, 0.6667, 0.2284], ["C", 0.8333, 0.0, 0.2284], ["C", 0.6667, 0.1667, 0.2284], ["C", 0.8333, 0.5, 0.2284], ["C", 0.0, 0.8333, 0.2284], ["C", 0.0, 0.3333, 0.2284], ["H", 0.1667, 0.6667, 0.2512], ["H", 0.3333, 0.0, 0.2512], ["H", 0.1667, 0.1667, 0.2512], ["H", 0.3333, 0.5, 0.2512], ["H", 0.5, 0.8333, 0.2512], ["H", 0.5, 0.3333, 0.2512], ["H", 0.6667, 0.6667, 0.2512], ["H", 0.8333, 0.0, 0.2512], ["H", 0.6667, 0.1667, 0.2512], ["H", 0.8333, 0.5, 0.2512], ["H", 0.0, 0.8333, 0.2512], ["H", 0.0, 0.3333, 0.2512], ["Nb", 0.1058, 0.7669, 0.9234], ["O", 0.8229, 0.6445, 0.6211], ["O", 0.6541, 0.9563, 0.8616], ["N", 0.1717, 0.8434, 0.6232], ["O", 0.4709, 0.2907, 0.9191], ["Nb", 0.9949, 0.2241, 0.698], ["O", 0.8214, 0.0006, 0.9179], ["O", 0.1512, 0.8171, 0.9638], ["O", 0.1801, 0.3128, 0.6844], ["Nb", 0.6756, 0.1852, 0.6383], ["O", 0.5191, 0.8259, 0.9158], ["O", 0.0107, 0.8239, 0.6772], ["O", 0.4848, 0.3612, 0.6647], ["O", 0.2951, 0.9683, 0.9166], ["Nb", 0.0659, 0.5674, 0.7589], ["O", 0.8978, 0.6328, 0.8347], ["O", 0.6524, 0.6622, 0.6626], ["O", 0.5911, 0.5779, 0.7786], ["O", 0.8073, 0.5141, 0.6755], ["O", 0.82, 0.2391, 0.7974], ["N", 0.9904, 0.2049, 0.7409], ["O", 0.2476, 0.0306, 0.7553], ["N", 0.6683, 0.3436, 0.6212], ["Nb", 0.7387, 0.3321, 0.707], ["O", 0.1301, 0.5415, 0.8586], ["O", 0.8132, 0.152, 0.9661], ["O", 0.1791, 0.8665, 0.8131], ["O", 0.0056, 0.5036, 0.6203], ["Nb", 0.1476, 0.1564, 0.7485], ["Nb", 0.5128, 0.9303, 0.8825], ["Nb", 0.7399, 0.6323, 0.8081], ["Nb", 0.2967, 0.2965, 0.935], ["O", 0.4999, 0.0053, 0.9649], ["Nb", 0.8013, 0.148, 0.7604], ["O", 0.164, 0.1663, 0.9143], ["Nb", 0.6891, 0.0159, 0.9385], ["O", 0.9433, 0.8237, 0.9072], ["O", 0.9322, 0.5717, 0.923], ["Dy", 0.0334, 0.6422, 0.6548], ["N", 0.0722, 0.747, 0.7517], ["Dy", 0.6973, 0.4857, 0.9338], ["N", 0.4997, 0.0237, 0.622], ["Dy", 0.1958, 0.8999, 0.713], ["O", 0.1721, 0.3307, 0.965], ["O", 0.3388, 0.9832, 0.6765], ["Nb", 0.9797, 0.4925, 0.8852], ["O", 0.1845, 0.3311, 0.6196], ["Nb", 0.4557, 0.1143, 0.9343], ["N", 0.3241, 0.4838, 0.9192], ["Nb", 0.3512, 0.7039, 0.7097], ["Nb", 0.8678, 0.412, 0.8163], ["O", 0.7168, 0.442, 0.8021], ["N", 0.6414, 0.2075, 0.6771], ["O", 0.6652, 0.6706, 0.9157], ["N", 0.0519, 0.5467, 0.801], ["Nb", 0.5163, 0.492, 0.7427], ["Nb", 0.9963, 0.9743, 0.6596], ["O", 0.646, 0.3104, 0.9642], ["Nb", 0.0998, 0.8888, 0.78], ["O", 0.3326, 0.3348, 0.7503], ["O", 0.1948, 0.1135, 0.6592], ["Nb", 0.8481, 0.8446, 0.9413], ["Nb", 0.4988, 0.6423, 0.9373], ["O", 0.9226, 0.3503, 0.6912], ["O", 0.3453, 0.1893, 0.6181], ["O", 0.0285, 0.4901, 0.9664], ["O", 0.6831, 0.1741, 0.7332], ["O", 0.3292, 0.164, 0.9651], ["N", 0.602, 0.1054, 0.9119], ["O", 0.8286, 0.1693, 0.6199], ["O", 0.1078, 0.0597, 0.7144], ["N", 0.3477, 0.8437, 0.8566], ["O", 0.0558, 0.0508, 0.7813], ["N", 0.8909, 0.0524, 0.6771], ["O", 0.9764, 0.9811, 0.6196], ["O", 0.9869, 0.9906, 0.9657], ["O", 0.7567, 0.5085, 0.8845], ["N", 0.0539, 0.7239, 0.8769], ["O", 0.626, 0.4231, 0.7242], ["O", 0.4955, 0.5014, 0.6197], ["Nb", 0.6711, 0.5057, 0.6492], ["O", 0.3584, 0.5266, 0.6635], ["N", 0.833, 0.6897, 0.9633], ["Nb", 0.1679, 0.7281, 0.8429], ["O", 0.0079, 0.3713, 0.9104], ["O", 0.4914, 0.8059, 0.6773], ["N", 0.509, 0.508, 0.963], ["O", 0.7111, 0.6991, 0.8441], ["Nb", 0.3211, 0.0136, 0.6397], ["Nb", 0.1594, 0.4984, 0.9369], ["O", 0.3835, 0.8598, 0.7282], ["O", 0.6532, 0.8312, 0.6194], ["N", 0.6646, 0.8363, 0.9625], ["Nb", 0.3069, 0.3385, 0.6503], ["O", 0.1854, 0.683, 0.6907], ["O", 0.3558, 0.6804, 0.6196], ["O", 0.2215, 0.5654, 0.7406], ["N", 0.1997, 0.6639, 0.9151], ["O", 0.7192, 0.9661, 0.7666], ["Nb", 0.5072, 0.7062, 0.6468], ["O", 0.8847, 0.7775, 0.7888], ["Nb", 0.8457, 0.6909, 0.872], ["O", 0.3373, 0.6499, 0.9646], ["O", 0.4852, 0.6168, 0.7219], ["O", 0.8933, 0.4326, 0.7439], ["O", 0.8533, 0.3647, 0.8559]]}, "definitions": "The barrier for holes is the channel's valence edge less the insulator's, and that for electrons is the insulator's conduction edge less the channel's. By our own rule, the glass's valence edge passes over one filled level for every 20 anions, which in oxides usually puts it 0.2 to 0.7 eV under the highest, and with nitrogen can put it further. Its conduction edge passes over up to as many empty levels that are spread over fewer than ten atoms.", "run_times": ["r²SCAN and HSE06 on the channel's crystal in our DFT code (8 atoms): 8 s on 16 vCPUs (Intel Xeon).", "melt, quench and vibrations of the glass with PET-MAD, 6 runs (102 atoms): 1,479 to 1,631 s each on 4 vCPUs (AMD EPYC).", "r²SCAN relaxation of the glass in our DFT code, 6 runs (102 atoms): 227 to 1,073 s each on 16 vCPUs (AMD EPYC, Intel Xeon).", "levels of the glass in our DFT code, once with HSE06 and twice with dielectric-dependent PBE0, 6 runs (102 atoms): 293 to 530 s each on 16 vCPUs (AMD EPYC, Intel Xeon).", "melt and quench of the insulator on the channel with PET-MAD, 10 runs (274 atoms): 668 to 3,452 s each on 16 vCPUs (AMD EPYC, Intel Xeon).", "r²SCAN relaxation of the stack in our DFT code, 10 runs (370 atoms): 207 to 444 s each on 16 vCPUs (AMD EPYC, Intel Xeon)."]}